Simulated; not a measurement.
{"material": "Ir(001) on CoO-ended PtCoO₂(01−11) (delafossite structure)", "family": "metal films on metallic oxides", "design": {"metal": "Ir(001)", "substrate": "PtCoO2(01-11):CoO"}, "interface": "Ir(001) on CoO-ended PtCoO₂(01−11) (delafossite structure)", "metal_structure": "fcc", "model": "A clean film on a clean face, at 0 K. It is strained to a common cell with at least six of its atoms to a layer, and never to a smaller one or a multiple of that, even where the two lattices match, so it usually meets the face at many different sites. The work of adhesion is the work to part them, or twice the metal's surface energy if that is less. The contact angle follows from it by the Young–Dupré equation.", "method": "r²SCAN+rVV10 with PAW at 450 eV, in the DFT code. The learned potential PET-MAD searched for the face's reconstruction and the film's placing, and DFT relaxed the lowest that it found, with the ceramic's lower half held and the film's outer layers rigid. There is no dipole correction. Each material's crystal and surface energy, and an insulator's band edges, were calculated once beforehand, and aren't among this design's timed runs.", "check_against_measurements": {"summary": "No measurement of wetting was found for these crystals, so the values are unchecked. On insulating oxides and halides, the same method's changes were 0.73 J/m² off, against 0.84 for predicting none.", "properties": {}}, "warnings": ["This face's ending names its highest atoms, or an ionic crystal's highest cation, which needn't make up its whole outer plane.", "To fit the cell, the film is strained by over 7% in one direction, far more than a thick film would hold. The work to part is that strained film's, while the metal's surface energy, which sets the contact angle and caps the work of adhesion, is the unstrained one."], "caution": "Some of these results are doubtful; see the notes after them.", "work_of_adhesion_J_per_m2": 3.05, "work_to_part_J_per_m2": 3.05, "work_to_part_before_sides_relax_J_per_m2": 3.83, "work_to_part_by_PET_MAD_J_per_m2": 2.47, "given_back_as_sides_relax_J_per_m2": {"film": 0.47, "ceramic": 0.31}, "contact_angle_degrees": 98, "metal_surface_energy_J_per_m2": 3.55, "ceramic_surface_energy_mean_of_both_faces_J_per_m2": 2.37, "first_layer_above_highest_ceramic_atom_angstrom": 1.34, "first_layer_to_nearest_ceramic_atom": {"Ir–Co": {"least_angstrom": 2.23, "mean_angstrom": 3.01, "film_atoms": 14, "film_atoms_near_the_least": 5, "near_means_within_angstrom": 0.35}, "Ir–O": {"least_angstrom": 2.0, "mean_angstrom": 2.8, "film_atoms": 14, "film_atoms_near_the_least": 4, "near_means_within_angstrom": 0.35}, "Ir–Pt": {"least_angstrom": 2.55, "mean_angstrom": 3.21, "film_atoms": 14, "film_atoms_near_the_least": 5, "near_means_within_angstrom": 0.35}}, "in_the_top_angstrom_of_a_cell_of_the_bare_face": "2 Co, 3 O and 1 Pt", "area_angstrom2": 100.8, "film_principal_strains": [0.0611, -0.0769], "angle_as_laid_between_film_shortest_in_plane_bond_and_face_shortest_repeat_degrees": 29.0, "k_mesh": [5, 2, 1], "crystals": ["PtCoO₂ is indexed in R-3m, with a = 2.811 Å, c = 17.763 Å, as DFT relaxed it. It started from the Materials Project's entry mp-19210, which PET-MAD relaxed first."], "structure_relaxed_by_PET_MAD": {"cell_angstrom": [[0.439, 5.606, 0.0], [-17.765, 2.803, 0.0], [0.0, 0.0, 27.112]], "elements": ["Co", "Co", "O", "O", "Pt", "Pt", "O", "O", "Co", "Co", "O", "O", "Pt", "Pt", "O", "O", "Co", "Co", "O", "O", "Pt", "Pt", "O", "O", "Co", "Co", "O", "O", "Pt", "Pt", "O", "O", "Co", "Co", "O", "O", "Pt", "Pt", "O", "O", "Co", "Co", "O", "O", "Pt", "Pt", "O", "O", "Co", "Co", "O", "O", "Pt", "Pt", "O", "O", "Co", "Co", "O", "O", "Pt", "Pt", "O", "O", "Co", "Co", "O", "O", "Pt", "Pt", "O", "O", "Co", "Co", "O", "O", "Pt", "Pt", "O", "O", "Co", "Co", "O", "O", "Pt", "Pt", "O", "O", "Ir", "Ir", "Ir", "Ir", "Ir", "Ir", "Ir", "Ir", "Ir", "Ir", "Ir", "Ir", "Ir", "Ir", "Ir", "Ir", "Ir", "Ir", "Ir", "Ir", "Ir", "Ir", "Ir", "Ir", "Ir", "Ir", "Ir", "Ir", "Ir", "Ir", "Ir", "Ir", "Ir", "Ir", "Ir", "Ir", "Ir", "Ir", "Ir", "Ir", "Ir", "Ir", "Ir", "Ir", "Ir", "Ir", "Ir", "Ir", "Ir", "Ir", "Ir", "Ir", "Ir", "Ir", "Ir", "Ir"], "positions_angstrom": [[-8.358, 6.085, 14.138], [-8.43, 3.464, 14.236], [-3.675, 1.759, 13.852], [-3.358, 4.535, 13.987], [-5.677, 1.796, 13.608], [-5.374, 4.603, 13.602], [-7.672, 1.912, 13.433], [-7.346, 4.732, 13.37], [-2.2, 5.881, 13.397], [-2.438, 3.074, 13.352], [-15.02, 6.854, 13.413], [-15.25, 4.102, 13.468], [-17.02, 6.986, 13.107], [-17.254, 4.208, 13.114], [-1.458, 1.567, 12.715], [-1.222, 4.379, 12.742], [-14.359, 2.573, 12.724], [-14.119, 5.39, 12.699], [-9.108, 6.309, 12.363], [-9.292, 3.52, 12.434], [-11.06, 6.512, 12.159], [-11.245, 3.71, 12.174], [-13.013, 6.707, 11.928], [-13.209, 3.888, 11.973], [-8.362, 2.033, 11.736], [-8.125, 4.83, 11.713], [-2.965, 5.881, 11.6], [-3.176, 3.087, 11.589], [-4.949, 6.016, 11.297], [-5.168, 3.215, 11.292], [-6.942, 6.162, 11.071], [-7.158, 3.348, 11.073], [-2.225, 1.597, 10.951], [-2.001, 4.406, 10.954], [-15.104, 2.62, 10.919], [-14.887, 5.409, 10.912], [-17.072, 2.765, 10.618], [-16.854, 5.561, 10.616], [-0.841, 5.719, 10.284], [-1.059, 2.916, 10.285], [-13.73, 6.729, 10.17], [-13.942, 3.922, 10.184], [-9.061, 2.12, 10.0], [-8.842, 4.918, 9.995], [-11.038, 2.275, 9.75], [-10.818, 5.078, 9.75], [-13.007, 2.43, 9.48], [-12.787, 5.232, 9.48], [-7.674, 6.242, 9.348], [-7.894, 3.439, 9.348], [-3.0, 1.645, 9.217], [-2.78, 4.448, 9.217], [-4.97, 1.8, 8.974], [-4.75, 4.602, 8.974], [-6.936, 1.954, 8.698], [-6.716, 4.756, 8.698], [-1.615, 5.766, 8.533], [-1.835, 2.964, 8.533], [-14.471, 6.774, 8.41], [-14.691, 3.971, 8.41], [-16.448, 6.929, 8.209], [-16.667, 4.126, 8.209], [-0.876, 1.478, 7.899], [-0.656, 4.281, 7.899], [-13.736, 2.486, 7.626], [-13.516, 5.288, 7.626], [-8.399, 6.299, 7.599], [-8.619, 3.496, 7.599], [-10.42, 6.457, 7.448], [-10.639, 3.654, 7.448], [-12.31, 6.604, 7.067], [-12.529, 3.801, 7.067], [-7.585, 2.005, 6.96], [-7.365, 4.808, 6.96], [-2.328, 5.822, 6.787], [-2.547, 3.019, 6.787], [-4.332, 5.98, 6.63], [-4.552, 3.178, 6.63], [-6.264, 6.132, 6.308], [-6.484, 3.329, 6.308], [-1.513, 1.528, 6.148], [-1.293, 4.331, 6.148], [-14.582, 2.552, 6.06], [-14.363, 5.354, 6.06], [-16.44, 2.698, 5.924], [-16.221, 5.501, 5.924], [-0.187, 5.654, 5.5], [-0.406, 2.851, 5.5], [-17.064, 11.182, 15.673], [-18.982, 9.24, 15.699], [-19.966, 6.767, 15.763], [-21.397, 10.401, 15.806], [-22.562, 8.084, 16.017], [-23.832, 11.674, 15.807], [-24.95, 9.298, 16.025], [-27.445, 13.157, 15.427], [-27.389, 10.504, 15.712], [-29.491, 9.214, 14.682], [-29.814, 11.618, 15.733], [-31.946, 9.915, 15.339], [-32.45, 12.654, 15.572], [-16.689, 8.139, 15.524], [-15.568, 6.38, 17.577], [-16.311, 9.645, 17.73], [-18.081, 7.524, 17.637], [-18.824, 10.842, 17.776], [-20.538, 8.721, 17.716], [-21.327, 12.028, 17.809], [-22.984, 9.932, 17.793], [-24.344, 7.631, 17.846], [-25.545, 11.145, 17.711], [-26.847, 8.784, 17.706], [-28.089, 12.318, 17.728], [-29.263, 9.99, 17.809], [-30.465, 13.768, 17.08], [-31.589, 11.331, 17.701], [-16.997, 11.372, 19.695], [-18.454, 9.169, 19.695], [-19.911, 6.967, 19.695], [-20.929, 10.371, 19.695], [-22.386, 8.168, 19.695], [-23.404, 11.572, 19.695], [-24.861, 9.37, 19.695], [-25.879, 12.773, 19.695], [-27.336, 10.571, 19.695], [-28.794, 8.369, 19.695], [-29.811, 11.772, 19.695], [-31.269, 9.57, 19.695], [-32.286, 12.973, 19.695], [-15.979, 7.968, 19.695], [-15.47, 6.266, 21.612], [-16.488, 9.67, 21.612], [-17.945, 7.468, 21.612], [-18.963, 10.871, 21.612], [-20.42, 8.669, 21.612], [-21.438, 12.072, 21.612], [-22.895, 9.87, 21.612], [-24.352, 7.668, 21.612], [-25.37, 11.071, 21.612], [-26.828, 8.869, 21.612], [-27.845, 12.272, 21.612], [-29.303, 10.07, 21.612], [-30.32, 13.474, 21.612], [-31.778, 11.272, 21.612]]}, "structure_relaxed_by_DFT": {"cell_angstrom": [[0.439, 5.606, 0.0], [-17.765, 2.803, 0.0], [0.0, 0.0, 27.112]], "elements": ["Co", "Co", "O", "O", "Pt", "Pt", "O", "O", "Co", "Co", "O", "O", "Pt", "Pt", "O", "O", "Co", "Co", "O", "O", "Pt", "Pt", "O", "O", "Co", "Co", "O", "O", "Pt", "Pt", "O", "O", "Co", "Co", "O", "O", "Pt", "Pt", "O", "O", "Co", "Co", "O", "O", "Pt", "Pt", "O", "O", "Co", "Co", "O", "O", "Pt", "Pt", "O", "O", "Co", "Co", "O", "O", "Pt", "Pt", "O", "O", "Co", "Co", "O", "O", "Pt", "Pt", "O", "O", "Co", "Co", "O", "O", "Pt", "Pt", "O", "O", "Co", "Co", "O", "O", "Pt", "Pt", "O", "O", "Ir", "Ir", "Ir", "Ir", "Ir", "Ir", "Ir", "Ir", "Ir", "Ir", "Ir", "Ir", "Ir", "Ir", "Ir", "Ir", "Ir", "Ir", "Ir", "Ir", "Ir", "Ir", "Ir", "Ir", "Ir", "Ir", "Ir", "Ir", "Ir", "Ir", "Ir", "Ir", "Ir", "Ir", "Ir", "Ir", "Ir", "Ir", "Ir", "Ir", "Ir", "Ir", "Ir", "Ir", "Ir", "Ir", "Ir", "Ir", "Ir", "Ir", "Ir", "Ir", "Ir", "Ir", "Ir", "Ir"], "positions_angstrom": [[-8.462, 6.122, 14.127], [-8.428, 3.414, 14.242], [-3.672, 1.744, 13.821], [-3.37, 4.508, 13.928], [-5.671, 1.787, 13.569], [-5.396, 4.6, 13.571], [-7.657, 1.906, 13.404], [-7.384, 4.741, 13.393], [-2.196, 5.863, 13.37], [-2.419, 3.054, 13.326], [-15.006, 6.869, 13.419], [-15.244, 4.11, 13.488], [-17.006, 6.997, 13.072], [-17.238, 4.21, 13.087], [-1.45, 1.55, 12.69], [-1.217, 4.368, 12.709], [-14.332, 2.584, 12.728], [-14.115, 5.403, 12.705], [-9.113, 6.307, 12.333], [-9.296, 3.511, 12.423], [-11.063, 6.511, 12.126], [-11.242, 3.712, 12.155], [-13.018, 6.712, 11.92], [-13.208, 3.9, 11.964], [-8.364, 2.029, 11.725], [-8.134, 4.823, 11.718], [-2.964, 5.873, 11.582], [-3.176, 3.077, 11.574], [-4.949, 6.008, 11.289], [-5.168, 3.207, 11.293], [-6.94, 6.152, 11.068], [-7.155, 3.347, 11.076], [-2.218, 1.589, 10.944], [-1.995, 4.399, 10.947], [-15.104, 2.623, 10.919], [-14.884, 5.409, 10.915], [-17.062, 2.764, 10.622], [-16.844, 5.56, 10.619], [-0.831, 5.713, 10.284], [-1.051, 2.909, 10.284], [-13.734, 6.731, 10.172], [-13.943, 3.925, 10.187], [-9.069, 2.12, 9.993], [-8.85, 4.917, 9.993], [-11.038, 2.275, 9.75], [-10.818, 5.078, 9.75], [-13.007, 2.43, 9.48], [-12.787, 5.232, 9.48], [-7.674, 6.242, 9.348], [-7.894, 3.439, 9.348], [-3.0, 1.645, 9.217], [-2.78, 4.448, 9.217], [-4.97, 1.8, 8.974], [-4.75, 4.602, 8.974], [-6.936, 1.954, 8.698], [-6.716, 4.756, 8.698], [-1.615, 5.766, 8.533], [-1.835, 2.964, 8.533], [-14.471, 6.774, 8.41], [-14.691, 3.971, 8.41], [-16.448, 6.929, 8.209], [-16.667, 4.126, 8.209], [-0.876, 1.478, 7.899], [-0.656, 4.281, 7.899], [-13.736, 2.486, 7.626], [-13.516, 5.288, 7.626], [-8.399, 6.299, 7.599], [-8.619, 3.496, 7.599], [-10.42, 6.457, 7.448], [-10.639, 3.654, 7.448], [-12.31, 6.604, 7.067], [-12.529, 3.801, 7.067], [-7.585, 2.005, 6.96], [-7.365, 4.808, 6.96], [-2.328, 5.822, 6.787], [-2.547, 3.019, 6.787], [-4.332, 5.98, 6.63], [-4.552, 3.178, 6.63], [-6.264, 6.132, 6.308], [-6.484, 3.329, 6.308], [-1.513, 1.528, 6.148], [-1.293, 4.331, 6.148], [-14.582, 2.552, 6.06], [-14.363, 5.354, 6.06], [-16.44, 2.698, 5.924], [-16.221, 5.501, 5.924], [-0.187, 5.654, 5.5], [-0.406, 2.851, 5.5], [-17.175, 11.278, 15.582], [-18.946, 9.267, 15.649], [-20.078, 6.913, 15.726], [-21.359, 10.438, 15.765], [-22.681, 8.209, 15.942], [-23.805, 11.711, 15.779], [-25.03, 9.41, 15.943], [-27.519, 13.211, 15.369], [-27.461, 10.607, 15.639], [-29.483, 9.367, 14.643], [-29.919, 11.751, 15.718], [-31.932, 9.7, 15.321], [-32.457, 12.834, 15.595], [-16.63, 8.178, 15.498], [-15.766, 6.461, 17.406], [-16.48, 9.72, 17.637], [-18.193, 7.591, 17.532], [-18.97, 10.92, 17.658], [-20.616, 8.78, 17.632], [-21.469, 12.125, 17.705], [-23.041, 10.015, 17.702], [-24.499, 7.73, 17.733], [-25.632, 11.215, 17.642], [-26.978, 8.882, 17.592], [-28.151, 12.37, 17.66], [-29.397, 10.049, 17.668], [-30.694, 13.662, 17.435], [-31.77, 11.263, 17.588], [-17.144, 11.444, 19.594], [-18.601, 9.242, 19.594], [-20.058, 7.04, 19.594], [-21.076, 10.443, 19.594], [-22.533, 8.241, 19.594], [-23.551, 11.644, 19.594], [-25.008, 9.442, 19.594], [-26.026, 12.845, 19.594], [-27.484, 10.643, 19.594], [-28.941, 8.441, 19.594], [-29.958, 11.844, 19.594], [-31.416, 9.642, 19.594], [-32.434, 13.046, 19.594], [-16.126, 8.04, 19.594], [-15.617, 6.339, 21.512], [-16.635, 9.742, 21.512], [-18.092, 7.54, 21.512], [-19.11, 10.943, 21.512], [-20.567, 8.741, 21.512], [-21.585, 12.145, 21.512], [-23.042, 9.942, 21.512], [-24.5, 7.74, 21.512], [-25.517, 11.144, 21.512], [-26.975, 8.941, 21.512], [-27.992, 12.345, 21.512], [-29.45, 10.143, 21.512], [-30.468, 13.546, 21.512], [-31.925, 11.344, 21.512]]}, "notes_on_the_results": {"known_limit": "There is no Hubbard U, and no spin unless the metal is a magnet, so the oxide's metal ions at the cut face may be poorly described. "}, "run_times": ["search of a film's placings with PET-MAD (144 atoms): 381 s on 16 vCPUs (AMD EPYC).", "r²SCAN+rVV10 relaxation of a slab, 5 runs (56 to 144 atoms): 67 to 2,062 s each on 16 vCPUs (AMD EPYC)."]}